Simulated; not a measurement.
{"formula": "CaSc2ZrO6", "space_group": "R3", "property": "Raman spectrum", "method": {"name": "harmonic modes at Γ, from force constants, Born charges and Raman tensors by perturbation theory in r²SCAN, with Placzek's formula for a powder's areas at 532 nm and 300 K, off resonance", "program": "The DFT code, with our own scripts for the modes, their symmetries and their areas", "known_error": "In our tests on 40 insulators, half of 110 measured Raman lines were met within 1.4%, and nine in ten within 7%; the line of largest area was the one that is measured strongest in 8 of 10 crystals (whose spectra we took from memory), and no efficiency was set against a measured one."}, "notes": ["Strongest means of largest area. Widths aren't calculated, and a narrow line may stand taller.", "Only a few kinds of bond are examined in naming a mode's motion, so it may also stretch others.", "Stability away from Γ wasn't calculated.", "The remaining notes are on the crystal's structure and ground state.", "The gap in r²SCAN is typically 20 to 30% too narrow, by our tests."], "values": {"lines_allowed_by_symmetry": 18, "strongest_line_cm-1": 527, "strongest_line_percent_of_area": 22, "strongest_line_efficiency_1e-9_per_cm_per_sr": 100, "total_efficiency_1e-9_per_cm_per_sr": 470, "lines": [{"frequency_cm-1": 176, "symmetry": "A", "area_percent_of_strongest": "<1", "kinetic_energy_and_motion": "Ca 48%, Zr 24%, Sc 23%"}, {"frequency_cm-1": 228, "symmetry": "E", "area_percent_of_strongest": 25, "kinetic_energy_and_motion": "Zr 35%, Ca 35%, Sc 18%"}, {"frequency_cm-1": 232, "symmetry": "A", "area_percent_of_strongest": 10, "kinetic_energy_and_motion": "Ca 28%, Sc 27%, Zr 23%"}, {"frequency_cm-1": 246, "symmetry": "E", "area_percent_of_strongest": 52, "kinetic_energy_and_motion": "O 56%, Sc 20%"}, {"frequency_cm-1": 283, "symmetry": "E", "area_percent_of_strongest": 38, "kinetic_energy_and_motion": "O 39%, Sc 32%, Ca 26%"}, {"frequency_cm-1": 291, "symmetry": "A", "area_percent_of_strongest": 18, "kinetic_energy_and_motion": "Sc 55%, O 43%; stretches Sc–O"}, {"frequency_cm-1": 307, "symmetry": "E", "area_percent_of_strongest": 52, "kinetic_energy_and_motion": "O 55%, Sc 37%; stretches Sc–O"}, {"frequency_cm-1": 335, "symmetry": "E", "area_percent_of_strongest": 30, "kinetic_energy_and_motion": "O 50%, Sc 35%"}, {"frequency_cm-1": 339, "symmetry": "A", "area_percent_of_strongest": 3, "kinetic_energy_and_motion": "O 98%"}, {"frequency_cm-1": 361, "symmetry": "A", "area_percent_of_strongest": 3, "kinetic_energy_and_motion": "Sc 48%, O 29%, Zr 16%"}, {"frequency_cm-1": 404, "symmetry": "E", "area_percent_of_strongest": 27, "kinetic_energy_and_motion": "O 91%"}, {"frequency_cm-1": 420, "symmetry": "A", "area_percent_of_strongest": 18, "kinetic_energy_and_motion": "O 85%; stretches Sc–O"}, {"frequency_cm-1": 436, "symmetry": "E", "area_percent_of_strongest": 37, "kinetic_energy_and_motion": "O 75%, Sc 21%; stretches Sc–O"}, {"frequency_cm-1": 453, "symmetry": "A", "area_percent_of_strongest": 16, "kinetic_energy_and_motion": "O 90%; stretches Zr–O"}, {"frequency_cm-1": 482, "symmetry": "E", "area_percent_of_strongest": 6, "kinetic_energy_and_motion": "O 96%; stretches Sc–O and Zr–O"}, {"frequency_cm-1": 527, "symmetry": "E", "area_percent_of_strongest": 100, "kinetic_energy_and_motion": "O 97%; stretches Sc–O"}, {"frequency_cm-1": 623, "symmetry": "A", "area_percent_of_strongest": 21, "kinetic_energy_and_motion": "O 100%; stretches Zr–O"}, {"frequency_cm-1": 660, "symmetry": "A", "area_percent_of_strongest": 6, "kinetic_energy_and_motion": "O 99%; stretches Sc–O"}], "optical_modes_by_where_symmetry_allows_them": {"Raman and infrared": "9A + 9E"}, "mean_electronic_permittivity": 4.17}, "structure": {"cell": {"a": 5.476, "c": 14.448}, "sites": [["Ca", "3a", 0, 0, 0], ["Sc", "3a", 0, 0, 0.2203], ["Sc", "3a", 0, 0, 0.7224], ["Zr", "3a", 0, 0, 0.5124], ["O", "9b", 0.0236, 0.3503, 0.7896], ["O", "9b", 0.0767, 0.7132, 0.2839]], "relaxed_in": "r²SCAN", "starting_structure": "a calculated one from the Alexandria database"}, "ground_state": {"method": "r²SCAN", "program": "dft", "energy_above_hull_meV_per_atom": 41, "magnetic_order": "none"}, "notes_on_the_results": {"notes": ["For the three strongest lines, the sites with at least 15% of the kinetic energy are: O2 (57%) and O1 (39%) in the E line at 527 cm⁻¹; O2 (35%), Sc1 (32%) and O1 (20%) in the E line at 307 cm⁻¹; O1 (46%) and Sc2 (18%) in the E line at 246 cm⁻¹. An element's sites are numbered in the structure's order.", "Polar modes are given at their transverse frequencies, with only the Raman area that is scattered within about 15 cm⁻¹ of those. Their longitudinal and oblique waves scatter at other frequencies, up to 711 cm⁻¹, and are left out of the lines, the total and the shares."]}, "run_times": {"this_property": ["r²SCAN DFPT Γ-point phonons, permittivity and Born charges with their ground state (10 atoms, 98 k-points, further k-points of its own for the field's response): 40 s on 16 vCPUs (Intel Xeon).", "r²SCAN DFPT Raman tensors and χ⁽²⁾ with their ground state (10 atoms, 3×3×3 k-mesh, 4×4×4 k-mesh for the density and further k-points of its own for the field's response): 37 s on 16 vCPUs (Intel Xeon).", "Together these used 21 vCPU-minutes."]}}